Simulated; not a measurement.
{"formula": "Ca4Al6O12S", "space_group": "I-43m", "property": "orbital make-up of the electronic states", "method": {"name": "r²SCAN, with Löwdin's projections of the states", "program": "our DFT code", "known_error": "In our tests on 61 crystals, our DFT code and VASP agreed within 0.05 eV on a centre and 1 point on a share nine times in ten, but another choice of orbitals often changes a share by 10 to 60% of itself, and typically moves a centre by 0.1 eV, or by 0.3 for an early metal's d and 0.7 for a metal's p."}, "notes": ["Our DFT code projects the states on free atoms' orbitals, made orthogonal by Löwdin's method, and our own script averages over energy, so counts and shares are approximate.", "A shell's centre is the mean energy of the middle 80% of its filled states, over all its element's atoms, and its marks are the means around their 10% and 90% points. Its count includes its share of the bonds, so a formally empty shell has one too.", "What a shell has below the lowest energy that is counted, as in the 2s bands of N, O and F, is left out, so its count can be short.", "Energies are from the valence-band top, and states are counted down to −12 eV. A shell may have gaps between its marks, so its centre is a mean and needn't be a level. Weight in a distant band can pull a mark far out, and the centre too.", "The shares of the highest filled and the lowest empty state are means over any states that are degenerate with them. Those within 0.3 eV can differ, since a flatter band nearby can outweigh that state.", "The empty d shell of Ca is projected on for the shares, and not for the counts.", "The d shell of Ca is wide enough to take in part of the neighbours' states, so its weight in the filled states can be too high.", "The remaining notes are on the crystal's structure and ground state.", "The gap in r²SCAN is typically 20 to 30% too narrow, by our tests."], "caution": "Some of these results are doubtful; see the notes after them.", "values": {"filled_shells": {"Al 3p": {"electrons_per_atom": 0.7, "centre_eV": -3.2, "lower_mark_eV": -4.4, "upper_mark_eV": -1.7}, "O 2p": {"electrons_per_atom": 5.3, "centre_eV": -2.28, "lower_mark_eV": -4.5, "upper_mark_eV": -1.0}, "S 3p": {"electrons_per_atom": 5.4, "centre_eV": -0.02, "lower_mark_eV": -0.1, "upper_mark_eV": 0.0}}, "shares_within_0.3_eV_of_the_valence_band_top_percent": {"S 3p": 81, "Ca 3d": 9, "O 2p": 4, "the rest": 5}, "shares_within_0.3_eV_of_the_conduction_band_bottom_percent": {"O 2p": 2, "Al 3p": 1, "S 3p": 1, "the rest": 96}, "shares_of_the_highest_filled_state_percent": {"S 3p": 82, "Ca 3d": 8, "O 2p": 5, "Al 3p": 1, "the rest": 5}, "shares_of_the_lowest_empty_state_percent": {"the rest": 100}}, "structure": {"cell": {"a": 9.022}, "sites": [["Ca", "8c", 0.1777, 0.1777, 0.1777], ["Al", "12d", 0.25, 0.5, 0], ["O", "24g", 0.146, 0.146, 0.4252], ["S", "2a", 0, 0, 0]], "relaxed_in": "r²SCAN", "starting_structure": "a calculated one from the Materials Project"}, "ground_state": {"method": "r²SCAN", "program": "our DFT code", "energy_above_hull_meV_per_atom": 11, "magnetic_order": "none"}, "notes_on_the_results": {"notes": ["The rest of the states lies in shells that aren't named, such as most elements' outer s, or in no orbital, as between the atoms. At the conduction-band bottom it is so large that the named shells are a poor description. Most metals' empty p shells aren't projected on, so their neighbours' counts and shares take in part of that weight."]}, "run_times": {"this_property": ["Our DFT code, r²SCAN single point with density of states, 2 runs (23 atoms, 4×4×4 k-mesh, 9×9×9 k-mesh for the density of states): 14 to 15 s each on 16 vCPUs (AMD EPYC).", "Of these, the runs added for the analysis of the shells used 3.7 vCPU-minutes.", "Of these, the runs added for the analysis of the band edges used 4.0 vCPU-minutes."]}}